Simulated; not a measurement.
{"formula": "Cr2O5", "space_group": "Pmmn", "property": "altermagnetism and spin splitting", "method": {"name": "r²SCAN+U+rVV10 (U = 1 eV on Cr)", "program": "dft", "known_error": "Its classing of a given order agreed with a second analysis for all 137 antiferromagnets in our tests, and r²SCAN overstated the largest splitting by 40% in the one metal that we set against photoemission (Yang et al., arXiv:2405.12575)."}, "notes": ["These values belong to the calculated collinear order, which may well not be the real one, and another order would have others.", "The remaining notes are on the crystal's structure and ground state.", "In our tests on oxides, the gap in r²SCAN with a U missed measured ones by 0.5 eV on average, and was about as often too wide as too narrow.", "r²SCAN+U+rVV10 can choose the wrong magnetic order, or give one to a crystal that really has none."], "caution": "The crystal's structure or ground state is in some doubt; see the notes after the results.", "structure": {"origin_choice": 2, "cell": {"a": 3.588, "b": 10.803, "c": 4.56}, "sites": [["Cr", "4e", 0.25, 0.0971, 0.1209], ["O", "2a", 0.25, 0.25, 0.9892], ["O", "4e", 0.25, 0.1013, 0.4597], ["O", "4e", 0.25, 0.5693, 0.9887]], "relaxed_in": "r²SCAN+U+rVV10 (U = 1 eV on Cr)", "starting_structure": "a calculated one from the Alexandria database"}, "values": {"is_altermagnet": true, "largest_spin_moment_within_a_sphere_μB": 0.74, "wave_type": "d", "mean_splitting_in_the_top_1_eV_of_filled_states_eV": 0.005, "mean_splitting_in_the_bottom_1_eV_of_empty_states_eV": 0.006, "largest_splitting_in_those_filled_states_eV": 0.019, "is_clearly_below_other_sorts_of_order": false, "best_other_order_less_best_altermagnet_meV_per_magnetic_atom": null}, "ground_state": {"method": "r²SCAN+U+rVV10", "program": "dft", "energy_above_hull_meV_per_atom": 111, "magnetic_order": "antiferromagnetic"}, "notes_on_the_results": {"notes": ["In the calculated order, spins are parallel out to 2.97 Å, and opposed in all of the Cr–Cr pairs at 3.30 Å and in none at 3.59 Å. The real crystal's pattern can be another.", "It is an altermagnet, of d-wave type. No translation or inversion takes one spin's atoms to the other's, but a twofold rotation does. So the two spins' bands are split, with a sign that changes across two surfaces through Γ. Of the orders that were searched, the best that isn't an altermagnet came out no higher than it. That compares the best order of each sort on the structure and k-points of the search's rougher runs, and so leaves out what each gains by relaxing. An order that alternates from cell to cell is no altermagnet. For each of the 7 distinct ways to double the cell, the one that is most like this order was also run, with no atom moved from this order's own relaxed structure. The lowest of those, which alternates across the (001) planes, lies within 0.5 meV per Cr of it, which is too close to rank.", "The splittings leave out spin–orbit coupling, and are between each band and the same band of the other spin at its k-point. A mean splitting is over a mesh of 1,009 k-points that is skewed to keep off the planes where symmetry allows no splitting. The largest splitting found in the top 1 eV of the filled states is 0.019 eV, between −0.07 and −0.05 eV from the valence top, at a point near k = (0.26, 0.32, 0.25). Bands are paired in order of energy, which understates a splitting where they cross. Here k is in the reciprocal axes of the conventional cell.", "The remaining notes are on the crystal's structure and ground state.", "Only estimates put some other structures of this formula higher, so one may still be lower. They rest on stored DFT results in the DFT code's r²SCAN+U, shifted by a fit to the scale of the DFT code's r²SCAN+U+rVV10. Only the shift depends on structures that a learned potential relaxed."]}, "run_times": {"this_property": ["r²SCAN+U+rVV10 single point with band energies (14 atoms, 216 k-points, bands at 504 k-points, spin-polarised): 23 s on 16 vCPUs (AMD EPYC).", "r²SCAN+U+rVV10 single point, 8 runs (spin-polarised): from 10 s to 20 s (both of those: 28 atoms, 48 k-points) on 16 vCPUs, summing to 1.9 min.", "Together these used 36 vCPU-minutes."]}}